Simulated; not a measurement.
{"material": "amorphous SiO₂/largely crystalline HfO₂ with an oxide layer of 75% Ba and 25% Nb", "family": "dipole layers between amorphous silica and largely crystalline hafnia", "design": {"dopant": "Nb", "codopant": "Ba", "share": 75}, "added_cations_1e14_per_cm2": {"Ba": 5.44, "Nb": 1.81}, "method": "Learned potentials made this structure. NEP89 quenched the two films, and PET-MAD relaxed them, and then, with every mass set to 25 u, melted the middle of the stack at 5000 K, held it at 3200 K for 4.5 ps, cooled it to 1400 K in 9 ps and then to 100 K, and relaxed it. r²SCAN at 500 eV (PAW, Γ point, dipole correction) then relaxed it for up to 12 steps, towards 0.12 eV/Å. Atoms tagged 0 stayed where the potentials put them, and those tagged 2 moved as one body. The undoped stacks' and crystalline oxides' values were calculated beforehand in the DFT code, with the same PAW files. A threshold shift is the vacuum step of a blank, which is the same stack with a layer of HfO₂, less this stack's.", "check_against_measurements": "This method missed its check: for six elements, differences between mean shifts were 0.32 V off, where 0.25 was allowed and predicting no change gives 0.44. That supports a large change's direction, and not its size. The other quantities are unchecked. No measured shift was compared for Ba. No measured shift was compared for Nb.", "limits": "There is no silicon channel, gate metal or fixed charge, and the layer was put at the interface by hand. The potentials have no explicit long-range electrostatics. PET-MAD's energies favour large dipoles more than r²SCAN's do, so it probably exaggerates differences between layers. The slab's free faces can set its gap. The melt's height is fixed by an assumed volume for each oxide, which the added thickness mostly repeats.", "note": "This is one small glass. Its step scatters from glass to glass by 0.6 to 1.2 V, depending on the layer, so only the mean of many is a prediction. A state's shares are as the DFT code divides it among the atoms, and another division would give other shares.", "zero_of_the_shifts": "The blank only adds HfO₂ to HfO₂, which should shift nothing, yet its vacuum step lies 0.26 ± 0.05 V from that of the stack with no layer, for an unknown cause. So the zero of these shifts is unsure by about that much, and those from the blank were mostly more negative than the measured ones.", "threshold_shift_of_all_cells_V": {"mean": -1.18, "standard_error": 0.075, "cells": 127, "mean_from_the_stack_with_no_layer": -0.92}, "r2SCAN": {"vacuum_step_hafnia_less_silica_eV": -1.563, "slab_gap_eV": 4.191, "highest_filled_state_shares": {"Si": 0.05, "O": 0.95, "Hf": 0.0, "Nb": 0.0, "Ba": 0.0}, "lowest_empty_state_shares": {"Si": 0.0, "O": 0.35, "Hf": 0.1, "Nb": 0.52, "Ba": 0.03}, "threshold_shift_V": -0.215, "largest_force_left_eV_per_angstrom": 0.103, "dopants": {"Ba": {"effective_coordination_number": 5.19, "oxygen_bond_angstrom": 2.706, "share_of_its_oxygens_on_Si": 0.48, "share_of_its_oxygens_on_Hf": 0.4}, "Nb": {"effective_coordination_number": 4.19, "oxygen_bond_angstrom": 1.88, "share_of_its_oxygens_on_Si": 0.0, "share_of_its_oxygens_on_Hf": 0.67}}, "Si_O_Si_bridges": 46, "oxygens_on_one_Si": 5, "O_O_bonds": 0}, "structure_from_the_learned_potentials": {"cell_angstrom": [10.5, 10.5, 30.0], "elements": "Si O O Si O O O O O O O O O O Si O O O O Si O Si O Si O O O Si O O Si O Si Si O O O O O Si O O Si Si Si Si Si O O O O O O Si Si O O O Si Si Si Si O O O O O O Si Si O O O O O Hf O O Hf Hf O O O Hf Hf O Hf O Hf O O Hf O O O O O O O O O O Hf Hf O Hf O Hf Hf Hf O O Hf O O O O O O O O Hf O O O O O O Hf O O Hf O Hf Hf O Hf O Hf Hf Hf O O O O O O Nb O O Ba O Ba O Ba O Ba Nb Ba O O O Ba", "tags": "0110000011001011011111110101001001100110111010111110011011000011000001101222211212122212221112222212212111211111211122111211212112221111222121221111111111111111111", "positions_angstrom": [[5.218, 5.362, 8.065], [3.87, 5.223, 15.309], [8.476, 3.944, 9.69], [4.324, 3.213, 6.176], [1.137, 1.319, 5.992], [6.629, 0.207, 6.194], [0.399, 10.289, 8.146], [4.559, 6.758, 7.506], [0.598, 4.472, 9.524], [2.167, 8.979, 12.462], [2.836, 3.386, 5.534], [2.194, 7.564, 6.722], [8.968, 9.301, 9.73], [7.838, 1.337, 8.311], [0.896, 2.91, 9.192], [9.419, 6.264, 10.263], [4.456, 1.588, 6.304], [8.448, 1.206, 10.95], [5.453, 9.081, 10.263], [0.736, 8.756, 11.759], [5.408, 5.131, 9.653], [4.341, 9.915, 9.458], [3.617, 0.463, 10.416], [5.672, 3.794, 10.596], [0.028, 6.51, 5.573], [0.037, 7.428, 12.39], [10.154, 7.907, 7.727], [9.689, 6.088, 11.878], [5.563, 3.87, 5.3], [4.366, 4.037, 7.598], [3.193, 1.864, 11.127], [4.326, 9.26, 6.353], [7.028, 4.199, 6.002], [9.595, 5.008, 9.221], [0.034, 4.858, 12.393], [3.38, 8.829, 8.718], [7.637, 2.713, 6.21], [3.646, 7.37, 13.892], [4.261, 3.08, 10.988], [1.472, 2.885, 6.27], [6.102, 6.056, 14.142], [7.45, 9.443, 11.975], [5.954, 8.769, 11.724], [0.607, 7.782, 6.403], [4.675, 6.542, 14.93], [0.201, 0.11, 6.524], [8.693, 10.121, 11.102], [8.258, 6.16, 12.678], [10.11, 9.966, 11.99], [2.728, 1.649, 12.621], [5.252, 7.55, 16.049], [1.792, 2.91, 7.862], [9.182, 0.542, 6.213], [6.662, 5.914, 12.614], [8.225, 2.273, 9.598], [9.522, 5.233, 7.623], [6.588, 2.608, 10.056], [1.825, 2.325, 10.368], [10.381, 8.952, 8.959], [7.81, 1.194, 6.71], [5.103, 0.162, 6.746], [3.623, 8.076, 7.292], [10.001, 2.13, 9.262], [9.212, 1.769, 18.92], [5.194, 0.178, 8.354], [0.514, 9.245, 5.689], [6.644, 5.122, 7.297], [0.252, 3.848, 5.797], [9.777, 5.136, 6.036], [3.433, 8.989, 13.545], [6.23, 4.495, 11.99], [8.309, 4.967, 5.314], [0.17, 1.846, 20.954], [5.456, 8.467, 22.876], [5.458, 5.748, 22.691], [1.96, 7.003, 24.273], [1.959, 5.749, 22.691], [7.134, 4.568, 21.08], [8.808, 5.839, 20.592], [5.454, 1.747, 24.264], [5.7, 0.747, 15.532], [3.705, 0.454, 24.629], [3.661, 10.203, 20.907], [7.206, 9.585, 23.162], [0.207, 4.34, 23.179], [1.954, 3.222, 22.882], [7.357, 8.804, 18.916], [7.203, 2.894, 24.699], [8.953, 1.747, 24.267], [8.956, 3.226, 22.886], [3.117, 9.824, 14.832], [3.771, 3.449, 18.993], [7.18, 9.689, 20.921], [7.205, 8.149, 24.695], [1.95, 0.499, 22.678], [8.96, 5.754, 22.697], [8.953, 0.5, 22.678], [1.958, 8.469, 22.875], [1.678, 7.42, 18.411], [0.204, 2.894, 24.7], [5.455, 0.496, 22.677], [4.119, 2.3, 17.345], [3.706, 4.337, 23.171], [1.768, 0.491, 20.511], [0.21, 4.73, 21.002], [5.31, 5.856, 20.567], [3.708, 8.151, 24.694], [1.839, 6.298, 20.128], [7.239, 3.194, 19.474], [0.383, 3.277, 19.53], [7.103, 7.024, 20.089], [3.941, 4.388, 20.992], [5.457, 7.001, 24.274], [10.232, 6.968, 19.785], [1.262, 3.261, 14.672], [5.59, 10.0, 18.741], [7.203, 0.453, 24.634], [3.71, 5.706, 24.646], [2.318, 2.308, 19.777], [7.372, 1.697, 20.784], [1.112, 0.164, 18.598], [3.707, 9.586, 23.158], [5.282, 2.129, 19.59], [10.394, 6.068, 16.599], [7.207, 5.706, 24.652], [5.571, 4.677, 18.912], [8.957, 8.472, 22.884], [0.247, 9.782, 21.129], [9.1, 0.551, 20.628], [5.457, 3.221, 22.88], [0.214, 5.707, 24.654], [1.953, 1.747, 24.266], [8.889, 4.424, 19.16], [5.547, 0.453, 20.608], [5.909, 1.195, 17.362], [8.976, 3.918, 15.177], [0.208, 9.588, 23.16], [0.202, 0.452, 24.635], [8.959, 7.004, 24.28], [9.825, 0.234, 17.579], [7.206, 4.34, 23.176], [9.891, 1.117, 15.738], [3.704, 2.895, 24.695], [0.211, 8.15, 24.693], [3.718, 6.994, 20.248], [4.923, 9.356, 12.852], [0.912, 8.577, 10.154], [10.352, 2.946, 15.816], [9.152, 9.547, 19.2], [6.036, 7.173, 11.827], [1.37, 5.888, 14.445], [7.056, 2.778, 17.514], [0.15, 2.315, 12.424], [2.049, 4.715, 19.014], [7.343, 5.274, 16.587], [0.489, 3.179, 17.523], [7.11, 9.304, 15.008], [10.309, 7.426, 17.758], [3.874, 2.482, 14.692], [10.485, 8.962, 16.703], [8.278, 7.473, 17.699], [7.687, 10.29, 17.298], [3.161, 9.187, 17.276]]}, "structure_after_r2SCAN": {"cell_angstrom": [10.5, 10.5, 30.0], "elements": "Si O O Si O O O O O O O O O O Si O O O O Si O Si O Si O O O Si O O Si O Si Si O O O O O Si O O Si Si Si Si Si O O O O O O Si Si O O O Si Si Si Si O O O O O O Si Si O O O O O Hf O O Hf Hf O O O Hf Hf O Hf O Hf O O Hf O O O O O O O O O O Hf Hf O Hf O Hf Hf Hf O O Hf O O O O O O O O Hf O O O O O O Hf O O Hf O Hf Hf O Hf O Hf Hf Hf O O O O O O Nb O O Ba O Ba O Ba O Ba Nb Ba O O O Ba", "tags": "0110000011001011011111110101001001100110111010111110011011000011000001101222211212122212221112222212212111211111211122111211212112221111222121221111111111111111111", "positions_angstrom": [[5.218, 5.362, 8.065], [3.959, 4.987, 15.257], [8.479, 3.903, 9.641], [4.324, 3.213, 6.176], [1.137, 1.319, 5.992], [6.629, 0.207, 6.194], [0.399, 10.289, 8.146], [4.559, 6.758, 7.506], [0.599, 4.482, 9.514], [2.187, 8.89, 12.461], [2.836, 3.386, 5.534], [2.194, 7.564, 6.722], [8.961, 9.259, 9.731], [7.838, 1.337, 8.311], [0.914, 2.919, 9.212], [9.394, 6.212, 10.291], [4.456, 1.588, 6.304], [8.471, 1.133, 10.962], [5.413, 9.114, 10.32], [0.75, 8.65, 11.764], [5.438, 5.111, 9.647], [4.329, 9.928, 9.461], [3.591, 0.491, 10.393], [5.72, 3.788, 10.608], [0.028, 6.51, 5.573], [0.131, 7.284, 12.391], [10.154, 7.907, 7.727], [9.681, 6.007, 11.898], [5.563, 3.87, 5.3], [4.366, 4.037, 7.598], [3.226, 1.895, 11.13], [4.326, 9.26, 6.353], [7.028, 4.199, 6.002], [9.587, 4.988, 9.216], [-0.079, 4.708, 12.413], [3.38, 8.829, 8.718], [7.637, 2.713, 6.21], [3.607, 7.248, 13.984], [4.301, 3.097, 10.992], [1.472, 2.885, 6.27], [6.127, 6.08, 14.151], [7.432, 9.399, 11.999], [5.927, 8.741, 11.761], [0.607, 7.782, 6.403], [4.672, 6.38, 14.957], [0.201, 0.11, 6.524], [8.684, 10.044, 11.122], [8.273, 6.205, 12.717], [10.09, 9.83, 12.021], [2.78, 1.65, 12.63], [5.184, 7.314, 16.169], [1.792, 2.91, 7.862], [9.182, 0.542, 6.213], [6.683, 5.919, 12.621], [8.25, 2.233, 9.617], [9.522, 5.233, 7.623], [6.626, 2.573, 10.113], [1.854, 2.393, 10.405], [10.381, 8.952, 8.959], [7.81, 1.194, 6.71], [5.103, 0.162, 6.746], [3.623, 8.076, 7.292], [10.038, 2.099, 9.328], [9.269, 1.354, 19.141], [5.194, 0.178, 8.354], [0.514, 9.245, 5.689], [6.644, 5.122, 7.297], [0.252, 3.848, 5.797], [9.777, 5.136, 6.036], [3.404, 8.859, 13.597], [6.305, 4.496, 11.985], [8.309, 4.967, 5.314], [0.246, 1.412, 21.152], [5.545, 8.04, 23.077], [5.546, 5.321, 22.892], [2.048, 6.576, 24.474], [2.047, 5.322, 22.892], [7.216, 4.137, 21.274], [8.887, 5.399, 20.78], [5.543, 1.32, 24.466], [5.699, 0.31, 15.742], [3.793, 0.027, 24.83], [3.744, 9.776, 21.116], [7.294, 9.158, 23.363], [0.296, 3.913, 23.38], [2.042, 2.796, 23.084], [7.446, 8.381, 19.078], [7.292, 2.468, 24.9], [9.042, 1.32, 24.468], [9.045, 2.799, 23.087], [3.034, 9.714, 14.867], [3.846, 3.025, 19.231], [7.274, 9.241, 21.109], [7.294, 7.722, 24.896], [2.038, 0.072, 22.879], [9.049, 5.327, 22.898], [9.042, 0.074, 22.879], [2.047, 8.042, 23.076], [1.748, 7.059, 18.601], [0.293, 2.467, 24.902], [5.543, 0.07, 22.878], [4.183, 1.892, 17.565], [3.795, 3.91, 23.373], [1.851, 0.065, 20.708], [0.3, 4.323, 21.188], [5.387, 5.437, 20.771], [3.797, 7.724, 24.895], [1.89, 5.89, 20.279], [7.33, 2.744, 19.682], [0.46, 2.844, 19.728], [7.188, 6.58, 20.239], [4.053, 3.941, 21.199], [5.546, 6.574, 24.475], [10.266, 6.513, 19.89], [1.117, 2.967, 14.807], [5.669, 9.568, 18.928], [7.292, 0.026, 24.835], [3.798, 5.279, 24.847], [2.395, 1.892, 20.004], [7.447, 1.246, 20.988], [1.184, -0.204, 18.787], [3.796, 9.159, 23.359], [5.36, 1.696, 19.809], [10.608, 5.721, 16.695], [7.296, 5.279, 24.853], [5.631, 4.27, 19.102], [9.046, 8.045, 23.085], [0.333, 9.347, 21.319], [9.18, 0.104, 20.824], [5.546, 2.795, 23.081], [0.303, 5.28, 24.856], [2.042, 1.32, 24.467], [8.97, 3.978, 19.368], [5.631, 0.006, 20.801], [5.969, 0.769, 17.559], [8.849, 3.659, 15.542], [0.297, 9.161, 23.361], [0.29, 0.026, 24.836], [9.048, 6.577, 24.481], [9.893, -0.128, 17.759], [7.295, 3.913, 23.378], [9.838, 0.826, 15.947], [3.793, 2.468, 24.896], [0.3, 7.723, 24.894], [3.777, 6.545, 20.469], [4.899, 9.247, 12.934], [0.911, 8.545, 10.15], [10.267, 2.666, 16.036], [9.236, 9.136, 19.357], [6.031, 7.142, 11.801], [1.429, 5.554, 14.428], [7.104, 2.356, 17.72], [0.175, 2.163, 12.448], [2.134, 4.303, 19.189], [7.054, 4.912, 16.813], [0.556, 2.726, 17.71], [7.195, 8.935, 15.154], [10.386, 7.029, 17.881], [3.72, 1.962, 14.938], [10.574, 8.612, 16.876], [8.34, 7.062, 17.805], [7.758, 9.889, 17.475], [3.149, 8.864, 17.35]]}, "run_times": ["melt and quench of 2 cells with the learned potential PET-MAD, 64 runs (163 atoms): 2,901 to 10,385 s each on 4 vCPUs (AMD EPYC, Intel Xeon).", "r²SCAN relaxation, 127 runs (163 atoms): 127 to 1,508 s each on 16 vCPUs (AMD EPYC, Intel Xeon).", "HSE06 single point, 4 runs (163 atoms): 476 to 915 s each on 16 vCPUs (AMD EPYC, Intel Xeon)."]}